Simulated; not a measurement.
{"formula": "Ta2NiB2", "space_group": "Immm", "property": "optical response and colour of a metal", "method": {"name": "r²SCAN", "program": "dft", "known_error": "In our tests on 21 metals, its reflectance near 633 nm missed the measured one by 4 percentage points in the median, but by 19 to 28 in copper, TiN and AuAl₂, and in an earlier test by 38 in VN."}, "notes": ["The spectrum is that of independent particles, without local fields or spin–orbit coupling. The free electrons' damping isn't calculated, but taken as 0.1 eV. The transitions between bands are smeared by 0.1 eV, and their lifetimes, which would smooth peaks and dips, are left out.", "A reflectance is a flat surface's at normal incidence, and the colour is that of its mirror reflection in daylight. They and ε are means over polarisations. The film is free-standing and has that mean ε, and the sunlight is AM1.5G. The sphere is far smaller than the wavelength, and a value for a range is a mean over photon energy.", "The lowest plasmon is taken as the first energy at which ε₁ rises through zero with an ε₂ under 2, or under 5 if that zero is sharp. The strongest peak of energy loss can lie far higher. Over 8 eV ε₁ often grazes zero, so the plasmon can be many eV wide, and another zero could have counted. Its energy hasn't been tested against measurement."], "structure": {"cell": {"a": 3.246, "b": 4.663, "c": 7.263}, "sites": [["Ta", "4i", 0, 0, 0.2941], ["Ni", "2b", 0, 0.5, 0.5], ["B", "4g", 0, 0.3015, 0]], "relaxed_in": "r²SCAN", "starting_structure": "a calculated one from the Alexandria database"}, "values": {"unscreened_plasma_energy_of_free_electrons_eV": 4.59, "least_unscreened_plasma_energy_over_polarisations_eV": 3.82, "polarisation_of_plasmon_and_onset": "along a", "lowest_plasmon_eV": 22.6, "interband_onset_eV": null, "reflectance_percent": {"450 nm": 45, "550 nm": 46, "633 nm": 50, "650 nm": 50}, "permittivity_at_633_nm": {"ε1": 2.6, "ε2": 18}, "interband_ε2": {"0.5 eV": 36, "0.75 eV": 36, "1 eV": 34, "1.25 eV": 30, "1.5 eV": 23, "2 eV": 17, "3 eV": 15, "5 eV": 11}, "colour_CIELAB": {"L*": 74, "a*": 3, "b*": 1, "C*": 3}, "sunlight_absorbed_by_an_opaque_piece_percent": 45, "daylight_through_a_10_nm_film_percent": 28, "width_of_hyperbolic_range_eV": 0.0, "absorption_of_a_small_sphere_in_water_um2_per_um3": {"400 to 700 nm": 14, "700 to 1350 nm": 5.5}, "mean_interband_ε2_from_800_to_2500_nm": 32}, "ground_state": {"method": "r²SCAN", "program": "dft", "energy_above_hull_meV_per_atom": 29, "magnetic_order": "none"}, "notes_on_the_results": {"notes": ["The free electrons' plasma energy is 4.59 eV (5.3 along a, 4.5 along b and 3.8 along c). The plasmon is given for light polarised along a, where the crystal conducts best. That polarisation's ε₁ first rises through zero at 1.69 eV, but with an ε₂ of 15 that is too damped to count as a plasmon. The lowest zero that is sharp, or has little loss, is the plasmon at 22.60 eV.", "For light polarised along a, the ε₂ of the transitions between bands is already over 1 at 0.3 eV, the lowest energy that is looked at, so no onset is given. A clear window, in which it stays under 1 just above the plasmon, is looked for only where the plasmon lies under 5 eV.", "At 633 nm, by axis, ε is 2.6 + 22i along a, 5.5 + 18i along b and −0.36 + 14i along c. Depending on the polarisation, it reflects 54% along a, 48% along b and 48% along c, a contrast of 6 points.", "The absorption of a small sphere of it in water has no strong, clear peak between 0.5 and 5 eV, but rises to 40 μm² per μm³ by 5 eV. The sphere's plasmon needs ε₁ near −3.5 and a small ε₂.", "From 6.25 eV to 8 eV, the highest that is looked at, ε₁ is negative for one polarisation and positive for another, and that is the widest of several such stretches. But to count as hyperbolic it has to be larger in size than ε₂ in both, and no such range is 0.05 eV wide. Within that stretch it comes nearest at 6.54 eV, where ε is −0.34 + 9.9i along a, −1.6 + 9.4i along b and 1.5 + 8.4i along c."]}, "run_times": {"this_property": ["r²SCAN single point with independent-particle optics (5 atoms, 1,080 k-points, 60 bands, k·p interpolation between the k-points): 30 s on 4 vCPUs (AMD EPYC)."]}}